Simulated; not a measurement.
{"material": "amorphous Al₇₆Ti₂₄ oxide", "family": "amorphous high-κ oxides", "design": {"base": "Al", "second": "Ti", "second_percent": 24, "third": null, "third_percent": 0, "fourth": null, "fourth_percent": 0, "nitrogen": 0}, "nominal_atomic_percent": {"Al": 29.01, "O": 61.83, "Ti": 9.16}, "method": "One cell of this glass, which learned potentials quenched from the melt and DFT then relaxed. One cell's values scatter about the glass's. Springs kept the hot anions from pairing. So fast a quench leaves more disorder than a real glass has, and the composition may really crystallise or unmix. VASP then calculated the cells in r²SCAN+rVV10 at one k-point, without spin. A cell counts as relaxed if no force is over 0.15 eV/Å. A learned potential proposes how the ions follow a strain or a field, and directions in which it slides are pinned. That can leave one cell's modulus a fifth too high. The moduli are Voigt's averages, an upper bound. Neighbours are counted within 1.32 times the cation's usual distance to its three nearest anions, and their means are over the cations. The mean bond length averages each kind of bond's median. The formation energy is from the elements' crystals and molecules, whose runs had their own cutoff and k-meshes, with no correction. The electrons' responses are plain r²SCAN's. The spectrum is of independent electrons on a finer mesh, with the empty bands raised by HSE06's shift. Tauc's line is fitted where α is 30,000 to 200,000 per cm, and no gap is given where it ends well below the cells' lowest transitions. The index is at 633 nm, from ε∞ in a finite field, with that spectrum's dispersion.", "check_against_measurements": {"summary": "Against measurements on dense films and bulk glasses of oxides and oxynitrides, this method's mean error, and its root-mean-square error in a change, were: density 1% low and 5% (45 cases); Young's modulus 18% low and 21% (29 cases); index 1% high and 3% (34 cases); dielectric constant κ 3% low and 37% (76 cases); Tauc gap 13% low and 23% (31 cases, and 1 with no value). Over amorphous materials of all sorts, they were 1% high and 2% for 50 bond lengths, and 1% high and 13% for 53 coordination numbers. No formation energy or thermal conductivity was compared.", "properties": {"density": {"bar": "met", "least_change_taken_as_resolved": "12%"}, "Young's modulus": {"bar": "missed, with an error in a change of 21% (23% among films), against a bar of 11% and 64% for predicting no change", "least_change_taken_as_resolved": "26%"}, "refractive index": {"bar": "missed, with an error in a change of 4.1% among films, against a bar of 3.5% and 19% for predicting no change", "least_change_taken_as_resolved": "7%"}, "dielectric constant κ": {"bar": "missed, with an error in a change of 37% (45% among films), against a bar of 15% and 90% for predicting no change", "least_change_taken_as_resolved": "57%"}, "Tauc gap": {"bar": "missed, with an error in a change of 23%, against a bar of 9% and 39% for predicting no change", "least_change_taken_as_resolved": "26%"}, "mean bond length": {"bar": "missed, with an error in a change of 2.7% among films, against a bar of 2% and 22% for predicting no change", "least_change_taken_as_resolved": "4%"}, "mean coordination number": {"bar": "missed, with an error in a change of 13% (15% among films), against a bar of 10% and 69% for predicting no change", "least_change_taken_as_resolved": "17%"}}}, "atoms_in_the_cell": {"Al": 28, "O": 60, "Ti": 9}, "density_g_per_cm3": 3.299, "youngs_modulus_gpa": 156.408, "mean_coordination": 4.946, "mean_bond_length_angstrom": 1.855, "formation_energy_ev_per_atom": -3.248, "bulk_modulus_gpa": 120.997, "shear_modulus_gpa": 60.88, "failures": [], "structure_from_the_learned_potential": {"cubic_cell_side_angstrom": 10.255, "positions_angstrom": {"Al": [[4.434, 0.806, 5.108], [6.528, 1.52, 8.451], [0.921, 7.611, 4.741], [1.598, 4.238, 1.761], [8.006, 7.509, 8.425], [10.191, 6.221, 10.125], [2.911, 5.33, 9.576], [8.688, 2.033, 0.587], [1.116, 4.209, 7.898], [2.855, 2.243, 3.023], [1.182, 9.917, 2.549], [4.327, 7.429, 4.631], [10.149, 9.478, 7.072], [0.886, 4.522, 4.719], [9.487, 2.071, 3.588], [4.241, 9.602, 2.398], [5.243, 4.609, 3.669], [8.039, 4.273, 1.84], [8.112, 4.49, 8.83], [4.556, 7.159, 8.461], [7.645, 1.062, 5.666], [4.052, 6.523, 1.603], [1.558, 1.477, 0.068], [3.415, 5.409, 6.235], [3.402, 2.355, 7.926], [9.9, 6.899, 2.497], [4.144, 10.104, 9.356], [6.372, 6.096, 6.699]], "O": [[9.641, 8.273, 8.278], [1.485, 9.978, 6.334], [7.9, 3.732, 0.161], [4.28, 9.247, 5.161], [5.202, 0.449, 3.414], [8.577, 7.917, 3.408], [0.27, 6.057, 4.104], [6.493, 8.639, 1.779], [5.863, 1.858, 5.334], [6.726, 1.504, 1.328], [5.533, 5.841, 2.305], [9.877, 8.417, 5.629], [0.302, 5.378, 1.419], [6.276, 7.436, 4.371], [4.658, 9.812, 0.73], [8.065, 1.46, 9.251], [7.822, 8.78, 9.738], [5.871, 0.027, 8.979], [6.277, 7.119, 8.331], [8.727, 0.186, 1.01], [3.845, 0.748, 6.871], [7.324, 9.619, 5.905], [6.119, 4.755, 5.348], [2.54, 3.641, 8.911], [6.828, 3.774, 3.019], [3.922, 7.886, 2.806], [7.94, 6.912, 6.559], [3.573, 5.77, 8.006], [6.77, 4.625, 7.712], [2.789, 1.656, 4.777], [9.472, 0.826, 6.357], [1.869, 3.827, 3.443], [7.924, 1.418, 3.967], [2.468, 7.601, 5.576], [1.0, 10.164, 0.8], [9.227, 2.924, 2.11], [2.058, 2.547, 1.396], [3.967, 3.625, 6.489], [1.179, 5.665, 9.077], [5.185, 2.574, 8.328], [2.808, 0.342, 2.642], [0.931, 8.259, 3.084], [8.645, 6.074, 9.301], [9.564, 3.816, 7.98], [2.948, 5.173, 1.161], [0.029, 2.295, 9.919], [0.431, 0.815, 3.685], [1.619, 4.918, 6.281], [0.15, 0.231, 8.606], [4.774, 6.876, 6.358], [8.277, 5.969, 2.086], [10.17, 3.023, 4.929], [2.936, 1.105, 9.264], [1.294, 2.368, 7.181], [7.484, 2.131, 7.068], [4.063, 6.843, 10.146], [4.509, 2.997, 3.124], [3.873, 5.622, 4.407], [3.655, 8.717, 8.324], [10.061, 7.745, 0.759]], "Ti": [[9.531, 1.878, 8.084], [1.121, 1.482, 5.572], [9.711, 9.342, 10.084], [3.136, 9.198, 6.597], [6.251, 1.953, 3.011], [5.797, 3.369, 6.557], [6.784, 9.902, 0.493], [8.016, 8.154, 5.193], [6.924, 7.173, 2.674]]}}, "structure_relaxed_by_dft": {"cubic_cell_side_angstrom": 10.26, "positions_angstrom": {"Al": [[4.432, 0.8, 5.116], [6.538, 1.528, 8.447], [0.917, 7.616, 4.741], [1.613, 4.25, 1.768], [8.02, 7.506, 8.434], [10.204, 6.229, 10.134], [2.927, 5.335, 9.58], [8.71, 2.039, 0.581], [1.117, 4.22, 7.904], [2.854, 2.246, 3.024], [1.179, 9.922, 2.545], [4.338, 7.437, 4.634], [10.15, 9.475, 7.073], [0.884, 4.52, 4.727], [9.487, 2.069, 3.59], [4.236, 9.611, 2.4], [5.244, 4.612, 3.672], [8.027, 4.269, 1.848], [8.111, 4.494, 8.842], [4.566, 7.166, 8.461], [7.645, 1.056, 5.668], [4.065, 6.529, 1.6], [1.564, 1.488, 0.073], [3.418, 5.411, 6.238], [3.388, 2.355, 7.924], [9.91, 6.895, 2.499], [4.145, 10.11, 9.364], [6.376, 6.099, 6.708]], "O": [[9.672, 8.252, 8.281], [1.483, 9.983, 6.349], [7.899, 3.737, 0.168], [4.278, 9.25, 5.166], [5.201, 0.44, 3.424], [8.582, 7.916, 3.411], [0.266, 6.059, 4.114], [6.513, 8.643, 1.77], [5.863, 1.845, 5.353], [6.703, 1.499, 1.332], [5.54, 5.843, 2.315], [9.879, 8.425, 5.629], [0.316, 5.39, 1.424], [6.281, 7.457, 4.372], [4.657, 9.804, 0.731], [8.067, 1.494, 9.252], [7.843, 8.809, 9.716], [5.873, 0.048, 8.994], [6.29, 7.111, 8.342], [8.72, 0.199, 0.999], [3.833, 0.74, 6.874], [7.328, 9.62, 5.93], [6.121, 4.763, 5.354], [2.543, 3.644, 8.914], [6.828, 3.768, 3.036], [3.932, 7.891, 2.809], [7.95, 6.912, 6.563], [3.584, 5.774, 8.006], [6.77, 4.622, 7.72], [2.791, 1.646, 4.771], [9.478, 0.829, 6.353], [1.874, 3.831, 3.452], [7.924, 1.416, 3.973], [2.464, 7.614, 5.58], [0.984, 10.184, 0.797], [9.227, 2.925, 2.11], [2.055, 2.554, 1.4], [3.966, 3.624, 6.483], [1.186, 5.67, 9.085], [5.183, 2.563, 8.304], [2.802, 0.345, 2.631], [0.928, 8.265, 3.086], [8.658, 6.072, 9.311], [9.569, 3.822, 7.987], [2.964, 5.173, 1.161], [0.035, 2.294, 9.908], [0.431, 0.814, 3.688], [1.62, 4.922, 6.285], [0.111, 0.229, 8.597], [4.784, 6.893, 6.365], [8.283, 5.96, 2.103], [10.179, 3.019, 4.929], [2.934, 1.105, 9.271], [1.301, 2.371, 7.179], [7.505, 2.141, 7.064], [4.079, 6.845, 10.149], [4.511, 2.993, 3.134], [3.881, 5.632, 4.417], [3.666, 8.725, 8.33], [10.055, 7.75, 0.762]], "Ti": [[9.53, 1.89, 8.076], [1.125, 1.47, 5.573], [9.719, 9.348, 10.074], [3.137, 9.193, 6.602], [6.246, 1.949, 3.015], [5.798, 3.371, 6.561], [6.789, 9.918, 0.494], [8.014, 8.155, 5.197], [6.939, 7.179, 2.676]]}}, "run_times": ["melt and quench on the learned potential PET-MAD-S 1.6 (with VASP's single points, to correct its pressure), 6 runs (97 to 102 atoms): 4,474 to 6,767 s each on 4 vCPUs (AMD EPYC).", "r²SCAN+rVV10 relaxation in VASP, 6 runs (97 to 102 atoms): 310 to 1,076 s each on 16 vCPUs (AMD EPYC).", "r²SCAN response to a field in VASP, 4 runs (97 to 102 atoms): 713 to 1,248 s each on 16 vCPUs (AMD EPYC).", "r²SCAN+rVV10 force constants in VASP, 4 runs (97 to 102 atoms): 474 to 1,117 s each on 16 vCPUs (AMD EPYC, Intel Xeon).", "r²SCAN+rVV10 elastic constants in VASP, 6 runs (97 to 102 atoms): 678 to 1,417 s each on 16 vCPUs (AMD EPYC).", "HSE06 levels in VASP, 4 runs (97 to 102 atoms): 96 to 188 s each on 16 vCPUs (AMD EPYC, Intel Xeon).", "r²SCAN optical spectrum in VASP, 4 runs (97 to 102 atoms): 325 to 619 s each on 16 vCPUs (AMD EPYC)."]}